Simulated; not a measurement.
{"formula": "YCrSbO6", "space_group": "P-31c", "property": "lattice thermal conductivity", "of": {"temperature_K": 300}, "method": {"name": "harmonic phonons by finite displacements in r²SCAN+U", "program": "Our DFT code for the forces and phonopy 4.13 for the interpolation, with our own scripts for the force constants and sums", "known_error": "In our tests of r²SCAN, 11 of 136 crystals with a measured structure had an imaginary mode, and in 7 crystals whose lowest mode was at 20i to 73i cm⁻¹, VASP's lay within 9 cm⁻¹ of it."}, "notes": ["The values leave out spin–orbit coupling.", "The remaining notes are on the crystal's structure and ground state.", "r²SCAN+U can choose the wrong magnetic order, or give one to a crystal that really has none."], "caution": "Some of these results are doubtful; see the notes after them.", "structure": {"cell": {"a": 5.112, "c": 9.709}, "sites": [["Y", "2b", 0, 0, 0], ["Cr", "2c", "1/3", "2/3", 0.25], ["Sb", "2d", "2/3", "1/3", 0.25], ["O", "12i", 0.0093, 0.3649, 0.1408]], "relaxed_in": "r²SCAN+U (U = 1 eV on Cr)", "starting_structure": "a calculated one from the Alexandria database"}, "values": {"conductivity_W_per_m_K": null}, "ground_state": {"method": "r²SCAN+U", "program": "our DFT code", "energy_above_hull_meV_per_atom": 51, "magnetic_order": "ferromagnetic"}, "notes_on_the_results": {"notes": ["No conductivity was calculated, since the Boltzmann equation needs every phonon to be real.", "With so small a gap the electrons are smeared by 0.15 eV, as a metal's are, which can put some of them across it.", "There are imaginary modes at 4 of the 4 wavevectors that were calculated. The lowest calculated mode is 783i cm⁻¹ at M. It has 77% of its kinetic energy on O and 14% on Cr, and moves the atoms mostly perpendicular to c. O moves furthest. So the crystal, as calculated, would distort at 0 K. But the noise in the force constants is put at 0.16 eV/Å², far above the usual. With a Hubbard U that can mean that the slightest shifts rearrange the electrons, so that the forces aren't proportional to them. The size of that frequency then means little.", "With a Hubbard U, so large an imaginary mode, beside unusually noisy force constants, probably means that the electrons' calculated state is itself unstable, or nearly so, to an order of charges or orbitals that its cell or symmetry leaves out. It then doesn't show that the real crystal distorts. So none of its frequencies counts as a value.", "The remaining notes are on the crystal's structure and ground state.", "In our tests on oxides of tetravalent or pentavalent Cr, so narrow a gap in r²SCAN with a U was typically a quarter of HSE06's. So it may be several times too narrow, though the only one that we could set against measurement was too wide."]}, "run_times": {"this_property": ["Our DFT code, r²SCAN+U single point, 48 runs (spin-polarised): from 56 s (18 atoms, 216 k-points) to 4.2 min (36 atoms, 108 k-points) on 16 vCPUs (AMD EPYC), summing to 2.2 h.", "phonopy, phonon spectrum and thermal properties from given force constants (18 atoms): 3 s on 4 vCPUs (AMD EPYC).", "phonopy, phonon density of states from given force constants (18 atoms): 2 s on 4 vCPUs (AMD EPYC).", "Together these used 35 vCPU-hours."]}}